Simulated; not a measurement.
{"formula": "La6Ga11TaO28", "space_group": "C2", "property": "spin–orbit splittings at the band edges", "method": {"name": "r²SCAN with spin–orbit coupling", "program": "dft", "known_error": "In our tests on 11 semiconductors with no atom heavier than tellurium, r²SCAN's split-off energies were typically 5% under the measured ones (in Carrier and Wei, arXiv:cond-mat/0403409), while its gaps are usually too narrow, and its spin splittings have had only one test against measurement (Sakano et al., arXiv:1205.3005)."}, "notes": ["The bands, and so the gap, were made self-consistent with spin–orbit coupling, with no atom moved.", "But for a few atoms, the crystal's cell is nearly 2 copies of a smaller one. The smaller cell's bands and phonon branches are folded into this one's zone, so a gap may be direct, or a state or mode lie at Γ, only by that folding.", "Coordinates of k are in the reciprocal axes of the conventional cell.", "The remaining notes are on the crystal's structure and ground state.", "In a wide-gap oxide of Ti, V, Nb, Ta, Mo or W, the gap in r²SCAN is typically 0 to 15% below the measured edge of absorption, by our tests."], "values": {"r²SCAN_gap_without_the_coupling_eV": 4.25, "r²SCAN_gap_with_the_coupling_eV": 4.23, "valence_top_at": "near k = (0.58, 0, −0.67)", "conduction_bottom_at": "Γ", "valence_spin_splitting_meV": 26, "conduction_spin_splitting_meV": 0, "conduction_spin_splitting_coefficient_α_eV_Å": "under 0.05"}, "structure": {"cell": {"a": 17.597, "b": 8.241, "c": 10.247, "beta": 125.65}, "sites": [["La", "2a", 0, 0, 0], ["La", "2b", 0, 0.9848, 0.5], ["La", "4c", 0.21, 0.6292, 0.2107], ["La", "4c", 0.2143, 0.6295, 0.714], ["Ga", "2a", 0, 0.4182, 0], ["Ga", "4c", 0.0039, 0.6563, 0.763], ["Ga", "4c", 0.1187, 0.2953, 0.8743], ["Ga", "4c", 0.1218, 0.3004, 0.3654], ["Ga", "4c", 0.1643, 0.9196, 0.4298], ["Ga", "4c", 0.1687, 0.9154, 0.9347], ["Ta", "2b", 0, 0.4162, 0.5], ["O", "4c", 0.0364, 0.2375, 0.158], ["O", "4c", 0.0418, 0.237, 0.6573], ["O", "4c", 0.0683, 0.5702, 0.6837], ["O", "4c", 0.0696, 0.8007, 0.4119], ["O", "4c", 0.0731, 0.5611, 0.1949], ["O", "4c", 0.0771, 0.8003, 0.9297], ["O", "4c", 0.1104, 0.444, 0.4947], ["O", "4c", 0.1073, 0.4555, 0.9843], ["O", "4c", 0.1541, 0.1189, 0.5002], ["O", "4c", 0.1552, 0.1135, 0.0042], ["O", "4c", 0.1655, 0.9138, 0.7555], ["O", "4c", 0.1683, 0.9206, 0.2581], ["O", "4c", 0.2255, 0.3364, 0.879], ["O", "4c", 0.2311, 0.3372, 0.3817]], "relaxed_in": "r²SCAN", "starting_structure": "a calculated one from the Materials Project"}, "ground_state": {"method": "r²SCAN", "program": "dft", "energy_above_hull_meV_per_atom": 2, "magnetic_order": "none"}, "notes_on_the_results": {"notes": ["Without the coupling, neither edge is a threefold level that lies clear of the other bands, so no split-off energy is given.", "Spins at the valence edge: the band's two branches lie 26 meV apart, with their spins roughly along [0 0 1]. The edge is a valley away from the k-points at which time reversal makes them meet, so it has no linear coefficient. Of such points the band comes nearest to the edge at the zone-boundary point k = (1, 0, 0), 11 meV lower, near which its branches part by 2αk, with α of 0.13 eV Å roughly along [0 0 1] and under 0.05 across it.", "Spins at the conduction edge: the band's two branches lie within 1 meV of each other. Near Γ they have no splitting that is linear in k, or one with a coefficient under 0.05 eV Å. The fit gives about 0.047, which is too small to be resolved here."]}, "run_times": {"this_property": ["r²SCAN+SOC single point with band energies (46 atoms, 24 k-points, with a search for the band edges over many further k-points): 5.3 min on 16 vCPUs (AMD EPYC)."]}}